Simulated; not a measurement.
{"fragment": "Cu(hfac)2", "formula": "CuC10H2O4F12", "covered_by": "hfac*, 2 in the cell, or 1.1 a nm²", "abbreviations": {"hfac": "hexafluoroacetylacetonate, C5HO2F6"}, "face": "θ-CuAl₂(001)", "about": "Part of a network of reactions for the thermal atomic layer deposition of CuAl2 on itself. The slab was cut from the crystal at rev-vdW-DF2's lattice (a = 6.044, c = 4.870 Å), and is 7.1 Å thick, with its lowest 55% of atoms held and Al outermost. In rev-vdW-DF2 it had the lowest surface energy of 29 endings of 9 low-index faces that aren't polar, each in its smallest cell, at chemical potentials midway between those of the film's equilibria with its two neighbouring solids. In rev-vdW-DF2's tests of this slab with Cl, CO and an adatom, a finer k-mesh than the energies' moved an energy of adsorption by up to 0.07 eV (5.8%), a wider cell (where the site was the same) by 0.02 eV (1.8%), and more held layers by 0.10 eV (8.0%), where the percentages are of those energies' mean size. The film is taken to be this form of the crystal, though it may grow in another, or be amorphous.", "method": "Plane-wave PAW DFT in our DFT code. rev-vdW-DF2 made the structures and vibrations, from starts that learned potentials proposed, and r²SCAN+rVV10, optB88-vdW and RPBE are single points on those structures. optB88-vdW is close kin to rev-vdW-DF2, so their agreement shows little. RPBE has no dispersion, so it binds large fragments too weakly, to the slab and to each other. A star marks what is adsorbed. Energies are electronic, with no zero-point energy unless they say so. PET-MAD ran with D3 dispersion. The slab is Al80Cu30, with its lowest 60 atoms held, in a cell of 1.83 nm² by 25 Å, with a dipole correction. Its k-mesh is 2×2 shifted for structures and 3×3 for energies, which are extrapolated from a Gaussian smearing of 0.2 eV. Each energy had a search for lower electronic states. rev-vdW-DF2's also tested for a magnet, and the other methods have spin only where it found one. In a bond or a structure the slab's atoms are marked (s) and the layer's (l), and z is from the slab's highest atom under the layer alone. Atoms count as bonded within 1.22 times the sum of their covalent radii plus 0.1 Å, and hollows of different stacking aren't told apart. Wavenumbers are with the slab held still, so by the reduced mass the stretch of a bond to one of its atoms is too low, by up to about half where that atom is much the lighter. The layer is held still too, so the stretch of a heavy atom's bond to one of its light atoms can be several times too low. The layer's copies are spectators, and whatever the equation names is added to them. Every structure has that same count, which stay whole on the slab but are arranged anew, and its energy is taken against the layer alone, as its own search arranged it, which needn't be the lowest way. What is added can squeeze the spectators into the rest of a small cell, which can cost more than on a wide face at this coverage. Only a metal atom that is added, bare or in a complex, may bond to spectators, and not if one of its ligands is their like. Any other bond to one counts as another species, and so as another step. Whether such a layer would form, or last at a process's temperature, isn't tested here.", "the_layer_alone_in_rev-vdW-DF2": {"copies_by_their_bonds": {"C to 1 Al; O to 1 Al; O to 2 Al": 2}}, "known_errors": ["Against 9 binding energies of H, O and small molecules on Ru, Rh and Ir, derived from measurements, the mean absolute error was 0.33 eV (29% of the mean size) in rev-vdW-DF2, 0.49 (43%) in r²SCAN+rVV10, 0.33 (29%) in optB88-vdW and 0.29 (25%) in RPBE. In rev-vdW-DF2, all of them were too strong. RPBE's error is mostly that of NH₃ and two alkanes, which it binds too weakly or not at all. In rev-vdW-DF2, 7 differences between them of over 0.2 eV (0.61 on average) were 25% off, and 100% had the right sign. So rev-vdW-DF2 missed our pass mark (0.2 eV and 25%, with differences under 50% off and 85% right in sign). Trends between faces are barely tested. No measured case had a halogen, a precursor or a large ligand, or was on Mo or a compound.", "In all 26 whole reactions that were checked against tabulated enthalpies (of metal halides, carbonyls and RuO₄), all four methods put the way from the gaseous precursor to the film too far uphill, by a mean 1.6 to 1.9 eV a molecule (47% to 57% of the mean size). Their spread doesn't show this error, and how it's shared among the steps is unknown.", "That check is of clean faces. Among spectators only two values were checked, water's binding among O on Ru and CO's barrier to burning among O on Rh (with 0.44 of a layer, against the measured 0.5), and the mean absolute error was 0.18 eV (20% of the mean size) in rev-vdW-DF2, 0.33 (37%) in r²SCAN+rVV10, 0.18 (21%) in optB88-vdW and 0.27 (30%) in RPBE. These are too few for a pass.", "A lower arrangement may exist. A fragment that is no step's reactant has seldom had such a start.", "Of 161 random states and tops on covered faces, a search twice as long from another seed found one lower by over 0.1 eV for 29 (18%), by 1.12 eV at most, and only a higher one for 25. It found one for 1 of the 2 that had none.", "In 14 random cases with no spin in the narrower cells, VASP's r²SCAN+rVV10 gave the saddles' heights over their two ends within 0.008 eV of this program's on average (1.0% of their mean size), and 0.04 eV at worst."], "search": "The learned potential PET-MAD relaxed 56 starts, and then 48 changes to the lowest. The starts brought the free molecule down onto the layer or into a hole in it, or took its poses from the clean face, so a lower form may lie behind a barrier. Some were set aside, as it broke up (3 starts); a spectator broke up (2 starts). Another learned potential relaxed the lowest again. DFT relaxed 2 of the proposed structures.", "reaction": "Cu(hfac)2(g) → Cu(hfac)2*", "its_energy_eV": {"covered": {"rev-vdW-DF2": -5.66, "r²SCAN+rVV10": -6.24, "optB88-vdW": -6.36, "RPBE": -1.68, "range": "4.68 eV, 94% of their mean size (0.70 eV without RPBE)", "signs": "agree"}, "clean": {"rev-vdW-DF2": -6.16, "r²SCAN+rVV10": -6.5, "optB88-vdW": -6.59, "RPBE": -3.28}}, "rise_from_the_clean_face_eV": {"rev-vdW-DF2": 0.5, "r²SCAN+rVV10": 0.26, "optB88-vdW": 0.24, "RPBE": 1.59, "range": "1.35 eV, 208% of their mean size (0.26 eV without RPBE)", "signs": "agree"}, "entrance": "PET-MAD pressed the molecule through the layer onto the slab and lifted it off in several ways, and DFT relaxed only the highest point of the lowest one or two, with the height of its centre held and springs that keep its bonds from stretching far, which can raise it. A point whose layer then moved by over 0.8 Å is passed over, so the easiest way in may be lower. It lay 4.6 Å from the slab, and at -0.27 eV against the free molecule in rev-vdW-DF2. So no clear barrier over the gas was seen, but the potential may hide one further in. The layer moved by up to 0.6 Å in that relaxation, so a point further in may lie higher.", "in_rev-vdW-DF2": {"bonded": "Cu to 4 Al and 1 Cu; O to 1 Al (×3); C to 1 Al (×2); F to 1 Al; O to 2 Al", "bonded_on_the_clean_face": "Cu to 4 Al and 1 Cu; O to 1 Al (×3); C to 1 Al (×2); F to 1 Al; O to 2 Al", "bonds_to_the_slab_Å": {"Cu1–Cu(s)": [2.42], "Cu1–Al(s)": [2.51, 2.62, 2.67, 2.86], "O2–Al(s)": [1.85], "C6–Al(s)": [2.09], "O7–Al(s)": [1.77], "F10–Al(s)": [2.14], "O16–Al(s)": [1.84], "C20–Al(s)": [2.12], "O21–Al(s)": [1.85, 1.9]}, "own_bonds_Å": {"Cu1–O2": 2.1, "O2–C3": 1.36, "C3–C4": 1.34, "C4–C6": 1.48, "C6–O7": 1.43, "C6–C8": 1.52, "C8–F9": 1.35, "C8–F10": 1.43, "C8–F11": 1.34, "C3–C12": 1.51, "C12–F13": 1.35, "C12–F14": 1.38, "C12–F15": 1.36, "Cu1–O16": 2.1, "O16–C17": 1.36, "C17–C18": 1.34, "C18–C20": 1.49, "C20–O21": 1.49, "C20–C22": 1.54, "C22–F23": 1.37, "C22–F24": 1.35, "C22–F25": 1.35, "C17–C26": 1.51, "C26–F27": 1.36, "C26–F28": 1.36, "C26–F29": 1.35}, "bader_charge_e": "not given, as its basins were doubtful", "work_function_eV": {"the_layer_alone": 4.77, "with_it": 5.12}, "to_the_nearest_spectators_Å": ["F23–O(l) 2.54", "F27–F(l) 2.67"], "structure_Å": "Cu1 0.00 0.00 1.11; O2 1.65 -1.13 1.72; C3 2.66 -0.80 2.58; C4 3.38 0.33 2.59; H5 4.19 0.39 3.31; C6 3.20 1.49 1.69; O7 1.86 1.71 1.25; C8 3.66 2.71 2.47; F9 4.96 2.64 2.81; F10 3.52 3.90 1.71; F11 2.95 2.95 3.58; C12 2.99 -1.92 3.53; F13 3.92 -1.59 4.44; F14 3.49 -3.00 2.83; F15 1.90 -2.37 4.19; O16 -1.92 0.59 1.72; C17 -2.60 1.13 2.76; C18 -3.11 2.37 2.77; H19 -3.70 2.68 3.63; C20 -2.76 3.47 1.81; O21 -1.69 3.06 0.87; C22 -2.10 4.52 2.71; F23 -1.61 5.57 1.97; F24 -1.03 4.03 3.39; F25 -2.96 5.03 3.61; C26 -2.74 0.18 3.92; F27 -3.33 -0.98 3.56; F28 -1.50 -0.14 4.40; F29 -3.45 0.71 4.94; Cu(s) -0.20 0.30 -1.29; Al(s) -2.03 1.38 0.06; Al(s) 1.28 2.08 -0.38; Al(s) -1.51 -1.64 -0.27; Al(s) 1.69 -1.40 -0.11; Al(s) 4.34 1.06 -0.02; Al(s) 3.57 4.45 -0.36; Al(s) -4.24 4.23 0.50; Al(s) -1.12 4.23 -0.46; O(l) -0.09 7.25 0.83; F(l) -4.87 -2.49 1.98"}, "doubts": ["Some of these results are doubtful; see the notes after them."], "notes_on_the_results": {"doubts": ["Cu(hfac)2*, with the layer, moves an atom of the slab by about 0.87 Å, so it doesn't simply lie on the face as that was cut.", "On PET-MAD 41 of 112 starts of Cu(hfac)2* on the clean face broke up, so it may split as it lands. Its state is only the lowest that stayed whole."]}, "run_times": ["a search for a fragment's layers with the learned potential PET-MAD (208 atoms): 3,384 s on 16 vCPUs (AMD EPYC).", "anneals by molecular dynamics, and relaxations with a learned potential, and not DFT (138 atoms): 66 s on one shared H100.", "relaxations with a learned potential, and not DFT, 2 runs (138 to 167 atoms): 2 s each on one shared H100.", "rev-vdW-DF2 relaxation of a slab in our DFT code, 7 runs (138 to 167 atoms): 101 to 605 s each on 16 vCPUs (AMD EPYC, Intel Xeon).", "rev-vdW-DF2 single point on a slab in our DFT code, with a search for lower electronic states, 4 runs (138 atoms): 42 to 510 s each on 16 vCPUs (AMD EPYC, Intel Xeon).", "a search for a fragment's poses with the learned potential PET-MAD (139 atoms): 3,090 s on 16 vCPUs (AMD EPYC).", "a search for a fragment's poses among spectators with the learned potential PET-MAD (167 atoms): 2,356 s on 16 vCPUs (AMD EPYC).", "r²SCAN+rVV10 single point on a slab in our DFT code, with a search for lower electronic states, 3 runs (138 to 167 atoms): 188 to 1,143 s each on 16 vCPUs (AMD EPYC, Intel Xeon).", "optB88-vdW single point on a slab in our DFT code, with a search for lower electronic states, 3 runs (138 to 167 atoms): 84 to 151 s each on 16 vCPUs (AMD EPYC).", "RPBE single point on a slab in our DFT code, with a search for lower electronic states, 3 runs (138 to 167 atoms): 67 to 224 s each on 16 vCPUs (AMD EPYC, Intel Xeon).", "a run of our DFT code that needed more memory (167 atoms): 595 s on 16 vCPUs (Intel Xeon).", "rev-vdW-DF2 single point on a slab in our DFT code, with a search for lower electronic states, 2 runs (167 atoms): 307 to 533 s each on 32 vCPUs (AMD EPYC, Intel Xeon).", "rev-vdW-DF2 force constants of an adsorbate by finite differences in our DFT code, 5 runs (167 atoms): 1,111 to 3,375 s each on 16 vCPUs (AMD EPYC, Intel Xeon).", "rev-vdW-DF2 relaxation with a molecule's height held in our DFT code, with the learned potential PET-MAD choosing the steps, 2 runs (167 atoms): 1,398 to 1,463 s each on 16 vCPUs (AMD EPYC, Intel Xeon).", "r²SCAN+rVV10 single point on a slab in our DFT code, with a search for lower electronic states (167 atoms): 318 s on 32 vCPUs (AMD EPYC).", "optB88-vdW single point on a slab in our DFT code, with a search for lower electronic states (167 atoms): 600 s on 32 vCPUs (AMD EPYC).", "RPBE single point on a slab in our DFT code, with a search for lower electronic states (167 atoms): 676 s on 32 vCPUs (Intel Xeon)."]}